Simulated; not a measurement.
{"formula": "SrAl4S7", "space_group": "Pmn2_1", "property": "phonon spectrum", "method": {"name": "harmonic phonons by finite displacements in r²SCAN", "program": "The DFT code for the forces and phonopy 4.13 for the interpolation, with our own scripts for the force constants and sums", "known_error": "In our tests of r²SCAN on insulators without moments, the highest optical frequency at Γ, without any longitudinal shift, was typically 1.3% from the measured one (91 crystals) and the entropy at 298 K 1.2% (62), with nine in ten within about 6 and 4%, but one soft polar mode was 30% too low."}, "notes": ["The force constants are from frozen waves at 8 distinct wavevectors, on a superlattice that is at least 11 Å across.", "The LO–TO splitting is from Born charges and ε∞ found by perturbation theory with r²SCAN.", "The sums over the modes are given whether or not the crystal survives to each temperature, and leave out anharmonicity and thermal expansion.", "An instability between the calculated wavevectors could be missed, as could a weak one to a uniform strain.", "The Debye temperature is that of a Debye spectrum with the same mean frequency, and can lie far from the usual one, which rests on the sound waves.", "The dispersion's lines are in the reciprocal axes of the conventional cell, and run from Γ up to the wave that doubles the primitive cell. A point with * is interpolated, which is least sure for the lowest branches, and can make a real mode imaginary. At ζ = 0 the longitudinal modes have their shift for that direction.", "Wavevectors q are in the reciprocal axes of the conventional cell.", "The remaining notes are on the crystal's structure and ground state.", "The gap in r²SCAN is typically 20 to 30% too narrow, by our tests."], "values": {"has_imaginary_modes": false, "highest_frequency_cm-1": 552, "optical_frequencies_at_gamma_cm-1": [41, 44, 45, 49, 63, 66, 78, 83, 105, 106, 111, 113, 115, 120, 132, 137, 141, 142, 144, 156, 159, 169, 172, 174, 180, 183, 184, 196, 197, 202, 205, 212, 214, 218, 230, 230, 235, 254, 261, 316, 317, 345, 350, 353, 361, 396, 396, 403, 403, 412, 415, 417, 421, 422, 423, 432, 433, 447, 451, 454, 456, 470, 473, 478, 490, 495, 503, 512, 552], "frequencies_at_zone_boundary_cm-1": {"q = (1/2, 0, 0)": [19, 19, 31, 31, 46, 46, 52, 52, 75, 75, 92, 92, 114, 114, 123, 123, 127, 127, 132, 132, 143, 143, 155, 155, 170, 170, 182, 182, 185, 185, 194, 194, 204, 204, 212, 212, 226, 226, 232, 232, 258, 258, 317, 317, 348, 348, 357, 357, 396, 396, 404, 404, 414, 414, 418, 418, 428, 428, 432, 432, 451, 451, 458, 458, 475, 475, 487, 487, 499, 499, 552, 552], "q = (1/2, 0, 1/2)": [40, 40, 45, 45, 62, 62, 80, 80, 91, 91, 105, 105, 108, 108, 120, 120, 129, 129, 134, 134, 148, 148, 153, 153, 159, 159, 172, 172, 180, 180, 186, 186, 189, 189, 208, 208, 220, 220, 225, 225, 297, 297, 303, 303, 355, 355, 365, 365, 400, 400, 401, 401, 413, 413, 421, 421, 442, 442, 448, 448, 453, 453, 470, 470, 479, 479, 487, 487, 511, 511, 518, 518], "q = (1/2, 1/2, 1/2)": [40, 40, 53, 53, 68, 68, 99, 99, 102, 102, 109, 109, 119, 119, 122, 122, 130, 130, 145, 145, 155, 155, 159, 159, 164, 164, 166, 166, 171, 171, 178, 178, 188, 188, 192, 192, 202, 202, 210, 210, 310, 310, 328, 328, 338, 338, 343, 343, 398, 398, 400, 400, 418, 418, 422, 422, 445, 445, 460, 460, 467, 467, 467, 467, 480, 480, 492, 492, 515, 515, 517, 517], "q = (0, 1/2, 1/2)": [41, 41, 51, 51, 68, 68, 99, 99, 105, 105, 108, 108, 112, 112, 122, 122, 138, 138, 147, 147, 151, 151, 155, 155, 164, 164, 166, 166, 176, 176, 177, 177, 189, 189, 194, 194, 197, 197, 213, 213, 310, 310, 325, 325, 341, 341, 341, 341, 399, 399, 399, 399, 415, 415, 425, 425, 445, 445, 461, 461, 466, 466, 468, 468, 478, 478, 494, 494, 510, 510, 520, 520], "q = (0, 1/2, 0)": [41, 45, 49, 50, 63, 65, 68, 80, 84, 90, 98, 99, 102, 116, 117, 119, 122, 127, 132, 138, 143, 148, 148, 153, 161, 165, 179, 180, 181, 181, 185, 189, 203, 205, 208, 210, 212, 220, 223, 229, 274, 280, 294, 305, 336, 349, 365, 366, 396, 396, 402, 406, 412, 417, 422, 422, 427, 428, 431, 444, 453, 458, 461, 462, 470, 485, 493, 497, 514, 515, 517, 529], "q = (0, 0, 1/2)": [42, 42, 46, 46, 58, 58, 79, 79, 90, 90, 107, 107, 112, 112, 118, 118, 124, 124, 137, 137, 151, 151, 155, 155, 156, 156, 173, 173, 181, 181, 187, 187, 187, 187, 208, 208, 222, 222, 223, 223, 298, 298, 301, 301, 358, 358, 362, 362, 400, 400, 402, 402, 410, 410, 426, 426, 442, 442, 448, 448, 452, 452, 470, 470, 483, 483, 485, 485, 505, 505, 521, 521], "q = (1/2, 1/2, 0)": [43, 43, 52, 52, 63, 63, 74, 74, 89, 89, 98, 98, 109, 109, 117, 117, 124, 124, 140, 140, 141, 141, 148, 148, 163, 163, 180, 180, 183, 183, 189, 189, 205, 205, 206, 206, 215, 215, 227, 227, 277, 277, 300, 300, 342, 342, 366, 366, 396, 396, 404, 404, 414, 414, 423, 423, 428, 428, 437, 437, 450, 450, 466, 466, 475, 475, 499, 499, 515, 515, 523, 523]}, "dispersion_cm-1": {"(ζ, 0, 0)": {"ζ = 0": [0, 0, 0, 44, 45, 49, 49, 63, 66, 78, 91, 105, 106, 111, 113, 115, 127, 132, 137, 141, 142, 145, 156, 159, 169, 172, 174, 180, 183, 185, 196, 197, 202, 205, 214, 214, 220, 229, 230, 235, 254, 261, 316, 317, 345, 350, 353, 361, 396, 396, 403, 403, 412, 415, 418, 421, 423, 429, 432, 433, 451, 454, 456, 460, 471, 478, 483, 490, 495, 503, 552, 552], "ζ = 1/4*": [11, 12, 23, 38, 43, 47, 49, 62, 68, 78, 91, 97, 111, 113, 115, 122, 126, 131, 135, 136, 141, 145, 155, 157, 169, 172, 177, 181, 185, 187, 191, 198, 202, 205, 213, 214, 222, 229, 230, 234, 255, 260, 316, 317, 346, 350, 354, 360, 396, 396, 403, 404, 412, 415, 418, 420, 425, 429, 432, 433, 451, 453, 456, 459, 472, 477, 484, 489, 496, 502, 552, 552], "ζ = 1/2": [19, 19, 31, 31, 46, 46, 52, 52, 75, 75, 92, 92, 114, 114, 123, 123, 127, 127, 132, 132, 143, 143, 155, 155, 170, 170, 182, 182, 185, 185, 194, 194, 204, 204, 212, 212, 226, 226, 232, 232, 258, 258, 317, 317, 348, 348, 357, 357, 396, 396, 404, 404, 414, 414, 418, 418, 428, 428, 432, 432, 451, 451, 458, 458, 475, 475, 487, 487, 499, 499, 552, 552]}, "(0, ζ, 0)": {"ζ = 0": [0, 0, 0, 41, 44, 46, 49, 63, 66, 83, 86, 105, 106, 111, 114, 115, 120, 132, 137, 141, 142, 144, 156, 159, 169, 174, 176, 180, 184, 184, 196, 197, 205, 211, 212, 217, 218, 229, 230, 235, 254, 261, 316, 317, 345, 351, 353, 361, 396, 396, 403, 404, 412, 415, 417, 422, 423, 430, 432, 447, 448, 453, 454, 456, 471, 473, 490, 495, 503, 512, 520, 552], "ζ = 1/4*": [30, 32, 45, 49, 49, 55, 58, 68, 69, 88, 91, 103, 112, 113, 116, 118, 123, 132, 134, 136, 142, 145, 146, 159, 165, 169, 177, 177, 180, 181, 193, 198, 202, 204, 211, 216, 217, 222, 225, 233, 263, 270, 307, 312, 341, 345, 362, 365, 396, 396, 402, 405, 413, 416, 417, 423, 425, 431, 433, 446, 453, 454, 456, 459, 471, 480, 491, 496, 507, 513, 519, 541], "ζ = 1/2": [41, 45, 49, 50, 63, 65, 68, 80, 84, 90, 98, 99, 102, 116, 117, 119, 122, 127, 132, 138, 143, 148, 148, 153, 161, 165, 179, 180, 181, 181, 185, 189, 203, 205, 208, 210, 212, 220, 223, 229, 274, 280, 294, 305, 336, 349, 365, 366, 396, 396, 402, 406, 412, 417, 422, 422, 427, 428, 431, 444, 453, 458, 461, 462, 470, 485, 493, 497, 514, 515, 517, 529]}, "(0, 0, ζ)": {"ζ = 0": [0, 0, 0, 41, 44, 45, 57, 66, 66, 78, 83, 105, 106, 111, 113, 115, 120, 132, 137, 141, 144, 146, 156, 159, 169, 172, 175, 180, 183, 184, 196, 202, 203, 209, 212, 214, 218, 230, 230, 235, 254, 262, 316, 317, 345, 350, 355, 361, 396, 403, 403, 407, 412, 417, 421, 422, 423, 432, 433, 433, 447, 451, 456, 470, 473, 478, 490, 493, 495, 509, 512, 552], "ζ = 1/4*": [29, 29, 44, 47, 50, 55, 58, 79, 85, 85, 88, 101, 102, 110, 118, 119, 121, 128, 134, 138, 139, 145, 157, 160, 167, 168, 175, 179, 182, 183, 187, 192, 198, 203, 206, 214, 216, 223, 227, 229, 269, 277, 321, 323, 341, 345, 359, 366, 401, 403, 404, 407, 407, 416, 425, 427, 433, 434, 435, 445, 447, 457, 461, 470, 476, 477, 488, 492, 499, 510, 510, 539], "ζ = 1/2": [42, 42, 46, 46, 58, 58, 79, 79, 90, 90, 107, 107, 112, 112, 118, 118, 124, 124, 137, 137, 151, 151, 155, 155, 156, 156, 173, 173, 181, 181, 187, 187, 187, 187, 208, 208, 222, 222, 223, 223, 298, 298, 301, 301, 358, 358, 362, 362, 400, 400, 402, 402, 410, 410, 426, 426, 442, 442, 448, 448, 452, 452, 470, 470, 483, 483, 485, 485, 505, 505, 521, 521]}}, "density_of_states": {"bin_width_cm-1": 40, "percent_of_modes": [2, 9, 10, 13, 13, 9, 1, 4, 5, 4, 11, 11, 7, 2]}, "mean_frequency_cm-1": 264, "mean_frequency_by_element_cm-1": {"Sr": 68, "Al": 335, "S": 251}, "debye_temperature_of_the_mean_frequency_K": 506, "widest_gap_cm-1": 29, "branch_groups": [{"branches": 40, "range_cm-1": [0, 235], "kinetic_energy_percent": {"S": 62, "Al": 23, "Sr": 15}}, {"branches": 8, "range_cm-1": [254, 367], "kinetic_energy_percent": {"S": 86, "Al": 14}}, {"branches": 24, "range_cm-1": [396, 552], "kinetic_energy_percent": {"Al": 58, "S": 42}}], "zero_point_energy_meV_per_atom": 49.1, "vibrational_free_energy_meV_per_atom": {"50 K": 49, "100 K": 46, "200 K": 31, "298 K": 8, "600 K": -102, "1000 K": -305}, "vibrational_entropy_J_per_K_mol_atoms": {"50 K": 2.9, "100 K": 8.5, "200 K": 18.6, "298 K": 26.5, "600 K": 42.4, "1000 K": 54.8}, "isochoric_heat_capacity_J_per_K_mol_atoms": {"50 K": 5.2, "100 K": 11.1, "200 K": 18.1, "298 K": 21.2, "600 K": 23.9, "1000 K": 24.5}, "isochoric_specific_heat_at_298_K_J_per_g_K": 0.606, "mean_on_site_force_constant_N_per_m": {"Sr": 32, "Al": 215, "S": 154}}, "structure": {"cell": {"a": 14.989, "b": 6.253, "c": 5.93}, "sites": [["Sr", "2a", 0, 0.1087, 0], ["Al", "4b", 0.1196, 0.662, 0.3215], ["Al", "4b", 0.248, 0.1774, 0.3348], ["S", "2a", 0, 0.8427, 0.4415], ["S", "4b", 0.1164, 0.3177, 0.4188], ["S", "4b", 0.1196, 0.7047, 0.9458], ["S", "4b", 0.248, 0.826, 0.4465]], "relaxed_in": "r²SCAN", "starting_structure": "a calculated one from the Alexandria database"}, "ground_state": {"method": "r²SCAN", "program": "dft", "energy_above_hull_meV_per_atom": 42, "magnetic_order": "none"}, "notes_on_the_results": {"notes": ["The optical frequencies at Γ are without the shift of the longitudinal modes, which takes none above the highest.", "The zone's boundary is listed only where a wave doubles the cell. The softest mode there has 51% of its kinetic energy on S, 26% on Sr and 23% on Al."]}, "run_times": {"this_property": ["r²SCAN single point (24 atoms, 32 k-points): 44 s on 4 vCPUs (AMD EPYC).", "r²SCAN single point, 169 runs: from 8 s (24 atoms, 32 k-points) to 34 s (48 atoms, 16 k-points) on 16 vCPUs (AMD EPYC), summing to 60 min.", "r²SCAN DFPT permittivity and Born charges with their ground state (24 atoms, 18 k-points, further k-points of its own for the field's response): 28 s on 16 vCPUs (AMD EPYC).", "phonopy, phonon spectrum and thermal properties from given force constants (24 atoms): 5 s on 4 vCPUs (AMD EPYC).", "phonopy, phonon density of states from given force constants (24 atoms): 2 s on 4 vCPUs (AMD EPYC).", "phonopy, phonon dispersion from given force constants (24 atoms): 2 s on 4 vCPUs (AMD EPYC).", "Together these used 16 vCPU-hours."]}}